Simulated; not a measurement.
{"formula": "TlNi2S2", "space_group": "I4/mmm", "property": "Raman spectrum", "method": {"name": "harmonic modes at Γ, from force constants by displacements in r²SCAN", "program": "The DFT code, with our own scripts for the modes and their symmetries", "known_error": "In our tests on 8 metals, half of 23 measured Raman lines were met within 2.1%, but three were 13 to 15% off."}, "notes": ["Only a few kinds of bond are examined in naming a mode's motion, so it may also stretch others.", "The lines' areas aren't calculated.", "Scattering by magnons is left out.", "The k-points can move a metal's low modes far: in our tests a denser mesh raised one by half in one metal, and made a large imaginary one real in another.", "The vibrations are calculated without spin–orbit coupling, which can shift them with such heavy atoms.", "The remaining notes are on the crystal's structure and ground state.", "r²SCAN can give a metal moments that are too large, or that the real one lacks, and can choose the wrong order."], "caution": "Some of these results are doubtful; see the notes after them.", "values": {"lines_allowed_by_symmetry": 4, "strongest_line_cm-1": null, "strongest_line_percent_of_area": null, "strongest_line_efficiency_1e-9_per_cm_per_sr": null, "total_efficiency_1e-9_per_cm_per_sr": null, "lines": [{"frequency_cm-1": 121, "symmetry": "B1g", "kinetic_energy_and_motion": "Ni 100%"}, {"frequency_cm-1": 150, "symmetry": "Eg", "kinetic_energy_and_motion": "Ni 50%, S 50%"}, {"frequency_cm-1": 273, "symmetry": "Eg", "kinetic_energy_and_motion": "S 50%, Ni 50%; stretches Ni–S"}, {"frequency_cm-1": 317, "symmetry": "A1g", "kinetic_energy_and_motion": "S 100%; stretches Ni–S"}], "optical_modes_by_where_symmetry_allows_them": {"Raman": "A1g + B1g + 2Eg", "infrared": "2A2u + 2Eu"}}, "structure": {"cell": {"a": 3.671, "c": 13.64}, "sites": [["Tl", "2a", 0, 0, 0], ["Ni", "4d", 0, 0.5, 0.25], ["S", "4e", 0, 0, 0.3484]], "relaxed_in": "r²SCAN", "starting_structure": "a measured one from the Crystallography Open Database"}, "ground_state": {"method": "r²SCAN", "program": "dft", "energy_above_hull_meV_per_atom": 55, "magnetic_order": "antiferromagnetic", "kind_of_order_is_decided_in_this_method": false}, "notes_on_the_results": {"notes": ["In r²SCAN the crystal has no gap, so any laser would be in resonance.", "A separate calculation of its harmonic spectrum, by frozen waves, found no imaginary mode at its own wavevectors.", "The remaining notes are on the crystal's structure and ground state.", "Its cell's c ends 7% longer than in the measured structure from which it began, which is beyond the usual error.", "The magnetic order is undecided, since the lowest states are too close to rank with confidence."]}, "run_times": {"this_property": ["r²SCAN finite-difference Γ-point phonons with their ground state (10 atoms, 484 k-points, spin-polarised): 11 min on 16 vCPUs (Intel Xeon)."]}}